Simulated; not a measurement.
{"formula": "La3Pt4Si4", "space_group": "Immm", "property": "plasma frequency and Fermi velocity", "method": {"name": "r²SCAN", "program": "The DFT code and BoltzTraP2 26.3.1", "known_error": "In our tests on 28 metals, its plasma frequencies missed the measured ones by 13% in the median and were mostly too high, most of all in the magnets Fe and FeSn, at 1.7 and 2.6 times the measured."}, "notes": ["BoltzTraP2 interpolated the bands from 433 irreducible k-points. The sums over the Fermi surface are at 300 K, without spin–orbit coupling. The plasma frequency is Drude's, unscreened. All electrons are taken to have one mean free path λ, which isn't calculated. Correlations that make electrons heavier are left out."], "structure": {"cell": {"a": 4.269, "b": 4.318, "c": 24.384}, "sites": [["La", "2a", 0, 0, 0], ["La", "4j", 0.5, 0, 0.1464], ["Pt", "4i", 0, 0, 0.2467], ["Pt", "4j", 0.5, 0, 0.4016], ["Si", "4i", 0, 0, 0.4503], ["Si", "4j", 0.5, 0, 0.3021]], "relaxed_in": "r²SCAN", "starting_structure": "a calculated one from the Alexandria database"}, "values": {"plasma_frequency_eV": 3.61, "rms_fermi_velocity_1e5_m_per_s": 4.21, "resistivity_times_mean_free_path_1e-16_ohm_m2": 16.8, "lowest_plasma_frequency_eV": 2.94, "highest_plasma_frequency_eV": 3.97, "resistivity_times_mean_free_path_along_best_axis_1e-16_ohm_m2": 13.9, "resistivity_times_mean_free_path_along_worst_axis_1e-16_ohm_m2": 26.2}, "ground_state": {"method": "r²SCAN", "program": "dft", "energy_above_hull_meV_per_atom": 21, "magnetic_order": "none"}, "notes_on_the_results": {"notes": ["The plasma frequency is 3.97 eV along b, 3.85 along a and 2.94 along c, with a root mean square of 3.61. On their own k-mesh, these sums have 0.58 states per eV and atom at the Fermi level.", "The resistivity times λ is 13.9 × 10⁻¹⁶ Ω m² along b, 14.7 along a and 26.2 along c, with a harmonic mean of 16.8."]}, "run_times": {"this_property": ["r²SCAN single point with band energies, 5 runs (11 atoms, 200 k-points): from 10 s (bands at 75 k-points) to 22 s (bands at 433 k-points) on 16 vCPUs (AMD EPYC), summing to 85 s.", "BoltzTraP2, band interpolation and Boltzmann transport, 3 runs (11 atoms, 7 bands): from 6 s (75 irreducible k-points) to 7 s (433 irreducible k-points) on 4 vCPUs (AMD EPYC), summing to 19 s.", "Together these used 24 vCPU-minutes."]}}